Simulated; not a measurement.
{"formula": "Sr2BiNbO6", "space_group": "Pn-3", "property": "electric field gradients and quadrupole couplings", "method": {"name": "r²SCAN", "program": "dft", "known_error": "In our tests on 74 crystals, 83 quadrupole couplings of various elements lay typically 10% from the measured ones, and within 25% four times in five, though small ones can be far off."}, "notes": ["The gradients are for atoms at rest. Vzz is the tensor's principal value of largest size. A coupling is the size of eQVzz/h, for the isotope's tabulated quadrupole moment Q (Stone, IAEA, INDC(NDS)-0833, 2021, and for Bi arXiv:2503.19488). A site's number counts its element's sites in the structure's order. The gradients are calculated with harder PAW data than usual, which can change the gradients at elements other than Bi by about a tenth.", "Spin–orbit coupling is left out, which can move the gradients at and beside Bi. In our tests it moved some heavy elements' by next to nothing, and Bi's in Bi₂Se₃ by over half.", "The remaining notes are on the crystal's structure and ground state.", "With spin–orbit coupling a gap in r²SCAN is usually too narrow, so it needn't be nearer the real one than the gap without."], "caution": "Some of these results are doubtful; see the notes after them.", "values": {"sites": {"Sr1": {"Vzz_1e21_V_per_m2": 0.0}, "Sr2": {"Vzz_1e21_V_per_m2": 14.6, "asymmetry": 0.02, "isotope": "87Sr", "quadrupole_coupling_size_MHz": 107, "highest_NQR_line_MHz": 17.9}, "Bi": {"Vzz_1e21_V_per_m2": -1.13, "asymmetry": 0.0, "Vzz_axis": "along ⟨111⟩", "isotope": "209Bi", "quadrupole_coupling_size_MHz": 11.5, "highest_NQR_line_MHz": 1.92}, "Nb": {"Vzz_1e21_V_per_m2": -0.38, "asymmetry": 0.0, "isotope": "93Nb", "quadrupole_coupling_size_MHz": 2.95, "highest_NQR_line_MHz": 0.491}, "O": {"Vzz_1e21_V_per_m2": 2.18, "asymmetry": 0.94, "isotope": "17O", "quadrupole_coupling_size_MHz": 1.35, "highest_NQR_line_MHz": 0.36}}}, "structure": {"origin_choice": 2, "cell": {"a": 8.419}, "sites": [["Sr", "2a", 0.25, 0.25, 0.25], ["Sr", "6d", 0.25, 0.75, 0.75], ["Bi", "4b", 0, 0, 0], ["Nb", "4c", 0.5, 0.5, 0.5], ["O", "24h", 0.0364, 0.5449, 0.7703]], "relaxed_in": "r²SCAN", "starting_structure": "a calculated one from the Materials Project"}, "ground_state": {"method": "r²SCAN", "program": "dft", "energy_above_hull_meV_per_atom": 78, "magnetic_order": "none"}, "notes_on_the_results": {"notes": ["Among the atoms of Bi, Vzz lies along 4 different directions.", "By Löwdin's projections, Bi's p orbital along the axis of Vzz holds 0.53 electrons, and the two across it 0.53 each on average. These counts move charge from anions to cations, so they compare only between sites with like neighbours, and to about 0.03 electron. In our tests an imbalance of under 0.2 electron followed the gradient poorly.", "Where the asymmetry is near 1, Vzz's sign and axis say little.", "The remaining notes are on the crystal's structure and ground state.", "The ground state's band edges weren't searched for again with spin–orbit coupling, so its gap with that may be too wide.", "Without spin–orbit coupling, a wide gap in r²SCAN of an oxide of Bi is typically within about 10% of the measured edge of absorption."]}, "run_times": {"this_property": ["r²SCAN single point with electric field gradients (40 atoms, 5×5×5 k-mesh, 800 eV cutoff): 27 s on 16 vCPUs (Intel Xeon).", "r²SCAN single point (40 atoms, 5×5×5 k-mesh): 25 s on 16 vCPUs (Intel Xeon).", "Together these used 14 vCPU-minutes."]}}